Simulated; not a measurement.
{"formula": "PtO2", "space_group": "Pnnm", "property": "point defect", "of": {"defect": "Cl on O's site"}, "method": {"name": "DD-RSH-CAM supercell at one k-point, with the atoms held where r²SCAN left them after a search in PBEsol, and corrected for its size", "program": "VASP 6.6.1, with our DFT code for the band gap and the permittivities, and pydefect 0.10.1 for the correction", "known_error": "Seventeen donors' levels were 0.19 eV from measured ones on average, but the six deeper than 0.1 eV were 0.4 off and the worst 1.7."}, "notes": ["Charges from +1 to −1 were calculated, in a supercell of 78 atoms whose images lie 9.6 Å apart. There, at one mean-value k-point, away from Γ, VASP relaxed eight defect structures with PBEsol, and then, with r²SCAN, the best at each charge that the defect held. A relaxation stops, often at its first step in the second functional, once it is predicted to gain under 4 meV more in the first or 8 meV in the second, and that gain is counted. One that runs out of steps may have up to 50 meV left. The size correction (after Kumagai and Oba) uses a static permittivity of 14.7 to 15.2 by axis.", "Only the nearest neighbours are listed, so longer bonds may be left out.", "The remaining notes are on the crystal's structure and ground state.", "The measured crystal that matches it was made under high pressure, and may be only metastable at normal pressure."], "caution": "Some of these results are doubtful; see the notes after them.", "values": {"host_band_gap_eV": 2.02, "stable_charges": [1, 0], "further_charges_may_be_stable": true, "transition_levels": [{"charges": "+1/0", "above_valence_band_eV": null, "below_conduction_band_eV": null}]}, "structure": {"cell": {"a": 4.53, "b": 4.51, "c": 3.147}, "sites": [["Pt", "2a", 0, 0, 0], ["O", "4g", 0.2621, 0.3578, 0]], "relaxed_in": "r²SCAN", "starting_structure": "a measured one from the Crystallography Open Database"}, "ground_state": {"method": "r²SCAN", "program": "our DFT code", "energy_above_hull_meV_per_atom": 0, "magnetic_order": "none"}, "notes_on_the_results": {"notes": ["VASP then ran DD-RSH-CAM on two of the defect's structures and on the perfect cell, with the atoms held. Those are the states that were stable in r²SCAN or might become so, and the hybrid hasn't tested any other charge. The valence-band top is the perfect cell's highest level, moved by r²SCAN's step from its k-point to the true top, and the gap of 2.0 eV is DD-RSH-CAM's by our DFT code. These values leave out spin–orbit coupling, which hardly changes the ground state's gap. DD-RSH-CAM's share of exact exchange falls from 100% at short range to 7% at long range, which is the inverse of the crystal's electronic permittivity, and is half way between at 0.3 Å. Where a band edge is made of d levels whose shell isn't full, DD-RSH-CAM's gap can be far too wide: by 1 to 3 eV in the monoxides from MnO to NiO (Liu et al., 2020, J. Phys.: Condens. Matter 32, 015502). In our tests it is 0.7 eV too wide in TiO₂, whose shell is empty, and in LiCoO₂, whose cobalt has no moment, it is 6.5 eV where HSE06 gives 4.2.", "A carrier is widely spread in the hybrid. In so small a cell its exchange with itself and the size correction then make its level too deep, so that isn't settled.", "As the Fermi level rises through the gap, the defect's charge goes from +1 to 0. (+1/0) isn't settled, and came out 1.72 eV above the valence-band top and 0.31 eV below the conduction-band bottom. No negative state was found to be stable in the gap.", "Counting from the valence-band top, the study from r²SCAN's energies, in HSE06's gap of 2.0 eV, has (+1/0) not settled.", "At a charge of +1, it has 3 Pt at 2.18 to 2.21 Å and 1 O at 2.56 Å, where O had 3 Pt at 2.01 Å and 1 O at 2.70 Å. At a charge of 0, with one unpaired electron and 48% of the atoms' spin on five Pt, it has 3 Pt at 2.18 to 2.22 Å and 1 O at 2.56 Å, where O had 3 Pt at 2.01 Å and 1 O at 2.70 Å.", "At a charge of 0 a carrier has a wide orbital, which in so small a cell gains up to 0.15 eV too much by exchange with itself, so it may be bound that much less.", "At a charge of −1 the extra electrons spread widely from each of the search's usual starting structures that settled in PBEsol, whose conduction band lies too low. So four distorted starting structures were relaxed again at a k-point where that band lies 0.13 eV higher. None gave a settled structure with those electrons localised in the gap. A DX centre isn't ruled out.", "The remaining notes are on the crystal's structure and ground state.", "In our tests on compounds of Rh, Ir, Pd, Pt or Au with oxygen or a halogen, so narrow a gap in r²SCAN was typically 45 to 65% narrower than HSE06's, which may itself be too wide."]}, "run_times": {"this_property": ["Our DFT code, r²SCAN DFPT permittivity and Born charges with their ground state (6 atoms, 350 k-points, further k-points of its own for the field's response): 16 s on 16 vCPUs (AMD EPYC).", "Our DFT code, RPA@r²SCAN dielectric matrix at one q-point with its ground state (6 atoms, 8 k-points, 577 empty bands, 150 eV screening cutoff): 11 s on 4 vCPUs (AMD EPYC).", "Our DFT code, DD-RSH-CAM single point (6 atoms, 250 k-points): 21 s on 16 vCPUs (AMD EPYC).", "Our DFT code, DD-RSH-CAM's screened stand-in single point with band energies (6 atoms, 250 k-points, bands at 10 k-points): 75 s on 16 vCPUs (AMD EPYC).", "Our DFT code, r²SCAN single point (6 atoms, 175 k-points): 6 s on 4 vCPUs (AMD EPYC).", "Our DFT code, HSE06 single point with band energies (6 atoms, 250 k-points, bands at 10 k-points): 53 s on 16 vCPUs (AMD EPYC).", "Our DFT code, r²SCAN single point with band energies (6 atoms, 441 k-points, bands at 4 k-points): 6 s on 4 vCPUs (AMD EPYC).", "Our DFT code, r²SCAN DFPT Γ-point phonons, permittivity and Born charges with their ground state (6 atoms, 350 k-points, further k-points of its own for the field's response): 16 s on 16 vCPUs (AMD EPYC).", "pydefect, finite-size charge corrections, 8 runs: 2 to 3 s each on 4 vCPUs, summing to 22 s.", "Its runs, timed or not, include those on the perfect crystal, and the semilocal search for the defect's structures."]}}